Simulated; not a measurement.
{"property": "hyperfine couplings of a paramagnetic defect, as ESR and ENDOR would see them", "host": "zinc-blende GaP", "formula": "GaP", "defect": "Ru on a site of Ga", "symbol": "Ru_Ga", "charge": -2, "spin_S": "3/2", "method": "Every coupling is calculated by DFT, and not measured, in the plane-wave PAW program VASP 6.6.1 (a patched build), with the tensors as in Szász, Hornos, Marsman and Gali (Phys. Rev. B 88, 075202). Each is under its method's name: the screened hybrid HSE06; DD-PBE0, an unscreened hybrid with a share of 1/ε∞ = 0.107 of exact exchange (with ε∞ from r²SCAN in our DFT code); the meta-GGA r²SCAN; or the GGA PBEsol. With less exact exchange a trapped carrier tends to spread further. The cell has 216 sites, on r²SCAN's lattice from our DFT code, with one mean-value k-point, a cutoff of 400 eV and the PAW files Ga_GW, P_GW and Ru_sv_GW. The starting structure and the spin came from an earlier search over sites, shapes and spins, in r²SCAN and HSE06 in our DFT code. HSE06 relaxed it at that spin, aiming at forces under 0.05 eV/Å. Each method was then made self-consistent at that one structure and spin, from HSE06's orbitals. To show the one k-point's error, which is probably smaller in the hybrids, PBEsol was also run on a 2×2×2 Monkhorst–Pack mesh. The contact term includes VASP's perturbative term for the core's polarisation at Ru, which VASP finds with a GGA's potential in every method. It leaves out the frozen core's polarisation at Ga and P. No quadrupole coupling is given for Ga, as the field gradient there depends too much on the PAW file or on spin–orbit coupling. No zero-field splitting is given, since this method can't give one for spins on heavier atoms or on separate anions. The calculation is scalar-relativistic, with no spin–orbit coupling, and so has no g shift and no orbital term. It has no vibrations either. Nuclear spins, moments and abundances are from EasySpin's table, after Stone (IAEA INDC(NDS)-0658 and 0650).", "lab_check": "For transition-metal guests' own nuclei, the method missed its check against 28 measured couplings: HSE06's median error in a coupling's size was 39%, with 8 within 30%. DD-PBE0's was 39%, r²SCAN's 51% and PBEsol's 48%. Even the 16 d³ and d⁵ ions of V to Fe, which have little orbital moment, were all too small in size in HSE06, by 30 to 57%. The 5 d⁷ and d⁸ ions of Co, Ni and Cu, whose orbital term is left out, were all too large, by 15 to 216%. For nuclei other than transition-metal guests' own, the method passed its check against 73 measured couplings of 45 centres: HSE06's median error in a coupling's size was 7%, with 65 within 30%. DD-PBE0's was 7%, r²SCAN's 10% and PBEsol's 19%. HSE06's median error in 16 measured quadrupole couplings' sizes was 8%, and 58 of 71 centres had the point group of their source's model. Signs weren't checked, and many of the measured values were read from abstracts or from others' tables. Another 8 measured centres have no finished calculation.", "known_error": "In tests in HSE06 on a few centres, the largest coupling of the atom with the most spin changed by up to 7% in a cell twice as large (5 centres, in SiC, AlN, Si₃N₄ and HfO₂), by up to 3% with a higher cutoff and finer grids (9 centres), and by under 1% when relaxed further (10). In the first two of those tests, weaker couplings changed by up to 11% and 6%. All of those were at the Γ point. For five more centres in smaller cells of InGaZnO₄, In₂O₃ and ZnO, three of them at a mean-value point, the higher cutoff and finer grids changed none by over 4%. In narrower gaps the spin reaches further, and the errors are larger: for Se⁺ in Si, in PBEsol, 512 sites on a mesh changed the nearest Si's coupling by about 20%, and a weaker one by over a factor of two. Each PAW file was tested on a few small radicals or free ions, against all-electron X2C in PySCF in the same functional, with the coupling's operator by our own code. Each isotope below has VASP's error in a for the worst test with s-like spin, and for the worst with pure p or d spin, whose a comes from polarisation alone, where there was such a test. Those errors are percentages of the all-electron HSE06 value, and a positive one lies on the side away from zero. With p or d spin, much of r²SCAN's and PBEsol's difference from HSE06 in a is this error in the core's treatment, so b and the atoms' spins compare the functionals more fairly. The field gradients weren't tested in that way. Quadrupole couplings of B, Zn, Ga, Ge and In may be somewhat off. Searching 47 defects again, with three times the random moves, found a state that was over 0.1 eV lower at 5 of their 154 stable charges (3%), all in oxides.", "definitions": "Couplings are for H = S·A·I, with the state's whole spin S, and include the sign of the isotope's magnetic moment. The isotropic part a is the contact term. The axial part b is half of the dipolar principal value of largest size, so an axial tensor has a + 2b along its axis and a − b across it. At g = 2, 28.0 MHz splits a line by 1 mT. Vzz is the electric field gradient's principal value of largest size, and η is |Vxx − Vyy|/|Vzz|. In the methods other than HSE06, b and Vzz are from the principal values whose axes lie nearest to HSE06's. An atom's spin is the net spin, in electrons, of all the space that is nearer to it than to any other atom, so a vacancy's is shared among its neighbours. The parts by angular momentum are those within its PAW sphere, which misses much of a diffuse orbital and can take in some of a neighbour's. Places are in Å from the defect's middle. They and the axes are in the Cartesian frame of the primitive cell below. A small v is a vacancy.", "notes": ["Another state, with S = 1/2, was relaxed too, and in HSE06 lies 0.23 eV above this one.", "Spin lies in the d shell of Ru. Except in high-spin d⁵ and octahedral d³, the missing orbital term can change its couplings by up to a factor of three, or even their sign.", "The quadrupole coupling of Ru may be somewhat off, through its PAW file."], "structure_in_HSE06": {"in_words": "One Ru lies on a 4-fold site of Ga, with 4 P at 2.31 Å.", "atoms_as_element_x_y_z_spin": ["Ru 0.00 0.00 0.00 1.75", "P -1.33 1.33 -1.33 0.12", "P 1.33 1.33 1.33 0.12", "P 1.33 -1.33 -1.33 0.12", "P -1.33 -1.33 1.33 0.12"]}, "spin_on_all_atoms_by_element": {"HSE06": {"Ga": 0.46, "P": 0.79, "Ru": 1.75}, "DD-PBE0": {"Ga": 0.52, "P": 0.92, "Ru": 1.56}, "r²SCAN": {"Ga": 0.48, "P": 0.93, "Ru": 1.58}, "PBEsol": {"Ga": 0.6, "P": 1.07, "Ru": 1.34}, "PBEsol on the mesh": {"Ga": 0.6, "P": 1.07, "Ru": 1.34}}, "isotopes": {"¹⁰¹Ru": {"I": "5/2", "γ/2π_MHz/T": -2.195, "Q_barn": 0.46, "natural_abundance_percent": 17.06, "tests_on_radicals": {"with pure d spin": {"all_electron_a_in_HSE06_MHz": 149, "VASP's_error_percent": {"HSE06": 1, "r²SCAN": 4, "PBEsol": 0}}}}, "⁶⁹Ga": {"I": "3/2", "γ/2π_MHz/T": 10.248, "Q_barn": 0.171, "natural_abundance_percent": 60.108, "tests_on_radicals": {"with s-like spin": {"all_electron_a_in_HSE06_MHz": 1783, "VASP's_error_percent": {"HSE06": 1, "r²SCAN": -4, "PBEsol": 1}}, "with pure p spin": {"all_electron_a_in_HSE06_MHz": -310, "VASP's_error_percent": {"HSE06": 6, "r²SCAN": 39, "PBEsol": 2}}, "VASP's_error_in_b_in_HSE06_percent": 3}}, "³¹P": {"I": "1/2", "γ/2π_MHz/T": 17.251, "natural_abundance_percent": 100.0, "tests_on_radicals": {"with s-like spin": {"all_electron_a_in_HSE06_MHz": 1159, "VASP's_error_percent": {"HSE06": 2, "r²SCAN": -4, "PBEsol": 3}}, "with pure p spin": {"all_electron_a_in_HSE06_MHz": 131, "VASP's_error_percent": {"HSE06": 14, "r²SCAN": -21, "PBEsol": 31}}, "VASP's_error_in_b_in_HSE06_percent": -1}}}, "about_the_shells": "No symmetry was imposed on the runs. The approximate point group has those of the crystal's operations that keep the nearby atoms within 0.07 Å (0.2 Å in a flexible network, if its bonds match), and the main spins and their couplings within 15%, in HSE06 or on a mesh if one was run. Spins and tensors are averaged over it, since the supercell and its k-point often have less symmetry than the defect. Where they split like nuclei by more than that, the group found is too low. A shell is the nuclei of one element that lie about as far from the defect's middle and whose principal values match within about 5% of the largest, by symmetry or by chance. Its values are their mean, and its place, neighbours and axis are those of one of them. Only the defect's own atoms, those with the most spin and the most strongly coupled are given, and none that lies nearly as close to the defect's image in the next cell. The values are for one frozen structure, whose spin can be gathered on fewer atoms than ESR finds. A real centre that hops or tunnels between like distortions shows their average, and one on another of the host's sites may differ.", "approximate_point_group": "Td", "shells": [{"nucleus": "¹⁰¹Ru", "count": 1, "role": "the defect's own and the one with the most spin in HSE06", "place_Å": "0.00 0.00 0.00", "neighbours": "4 P at 2.31 Å", "spin_on_each_atom": {"HSE06": 1.746, "DD-PBE0": 1.563, "r²SCAN": 1.585, "PBEsol": 1.335, "PBEsol on the mesh": 1.337}, "spin_in_its_sphere_in_HSE06": {"s": 0.006, "p": 0.063, "d": 1.329, "f": -0.002}, "isotropic_a_MHz": {"HSE06": 36.9, "DD-PBE0": 29.0, "r²SCAN": 42.4, "PBEsol": 15.0, "PBEsol on the mesh": 15.1}, "core's_part_of_a_in_HSE06_MHz": 12.0, "axial_b_MHz": {"HSE06": 0.0, "DD-PBE0": 0.0, "r²SCAN": 0.0, "PBEsol": 0.0, "PBEsol on the mesh": 0.0}, "principal_values_in_HSE06_MHz": [36.9, 36.9, 36.9], "quadrupole_coupling_eQVzz/h_MHz": {"HSE06": 0.0, "DD-PBE0": 0.0, "r²SCAN": 0.0, "PBEsol": 0.0, "PBEsol on the mesh": 0.0}}, {"nucleus": "⁶⁹Ga", "count": 12, "place_Å": "2.70 -2.70 -0.04", "from_the_nearest_atom_with_the_most_spin_Å": 3.82, "neighbours": "4 P at 2.33 to 2.38 Å", "spin_on_each_atom": {"HSE06": 0.03, "DD-PBE0": 0.033, "r²SCAN": 0.031, "PBEsol": 0.035, "PBEsol on the mesh": 0.035}, "spin_in_its_sphere_in_HSE06": {"s": 0.009, "p": 0.007, "d": 0.007}, "isotropic_a_MHz": {"HSE06": 46.6, "DD-PBE0": 51.0, "r²SCAN": 49.7, "PBEsol": 52.9, "PBEsol on the mesh": 53.2}, "axial_b_MHz": {"HSE06": 1.35, "DD-PBE0": 1.36, "r²SCAN": 1.44, "PBEsol": 1.32, "PBEsol on the mesh": 1.32}, "principal_values_in_HSE06_MHz": [49.3, 45.5, 44.9], "axis_of_b_in_HSE06": "0.30 -0.30 0.91"}, {"nucleus": "³¹P", "count": 4, "place_Å": "-1.33 -1.33 1.33", "from_the_nearest_atom_with_the_most_spin_Å": 2.31, "neighbours": "1 Ru at 2.31 Å and 3 Ga at 2.33 Å", "spin_on_each_atom": {"HSE06": 0.12, "DD-PBE0": 0.137, "r²SCAN": 0.136, "PBEsol": 0.151, "PBEsol on the mesh": 0.151}, "spin_in_its_sphere_in_HSE06": {"s": 0.004, "p": 0.009, "d": 0.018}, "isotropic_a_MHz": {"HSE06": 28.8, "DD-PBE0": 32.7, "r²SCAN": 35.9, "PBEsol": 35.1, "PBEsol on the mesh": 35.2}, "axial_b_MHz": {"HSE06": 4.23, "DD-PBE0": 6.03, "r²SCAN": 5.88, "PBEsol": 7.54, "PBEsol on the mesh": 7.52}, "principal_values_in_HSE06_MHz": [37.2, 24.6, 24.6], "axis_of_b_in_HSE06": "-0.58 -0.58 0.58"}, {"nucleus": "³¹P", "count": 12, "place_Å": "4.10 -1.36 -4.10", "from_the_nearest_atom_with_the_most_spin_Å": 5.95, "neighbours": "4 Ga at 2.35 to 2.38 Å", "spin_on_each_atom": {"HSE06": 0.02, "DD-PBE0": 0.023, "r²SCAN": 0.024, "PBEsol": 0.026, "PBEsol on the mesh": 0.026}, "spin_in_its_sphere_in_HSE06": {"s": 0.004, "p": 0.009}, "isotropic_a_MHz": {"HSE06": 26.6, "DD-PBE0": 29.7, "r²SCAN": 31.2, "PBEsol": 34.7, "PBEsol on the mesh": 34.8}, "axial_b_MHz": {"HSE06": 2.04, "DD-PBE0": 2.28, "r²SCAN": 2.3, "PBEsol": 2.51, "PBEsol on the mesh": 2.51}, "principal_values_in_HSE06_MHz": [30.7, 24.7, 24.4], "axis_of_b_in_HSE06": "-0.59 0.54 0.59"}, {"nucleus": "⁶⁹Ga", "count": 12, "place_Å": "-5.45 5.45 -0.01", "from_the_nearest_atom_with_the_most_spin_Å": 7.71, "neighbours": "4 P at 2.35 to 2.36 Å", "spin_on_each_atom": {"HSE06": 0.005, "DD-PBE0": 0.006, "r²SCAN": 0.006, "PBEsol": 0.007, "PBEsol on the mesh": 0.007}, "spin_in_its_sphere_in_HSE06": {"s": 0.002, "p": 0.002, "d": 0.001}, "isotropic_a_MHz": {"HSE06": 7.85, "DD-PBE0": 9.26, "r²SCAN": 9.23, "PBEsol": 10.8, "PBEsol on the mesh": 10.8}, "axial_b_MHz": {"HSE06": 0.36, "DD-PBE0": 0.4, "r²SCAN": 0.42, "PBEsol": 0.44, "PBEsol on the mesh": 0.45}, "principal_values_in_HSE06_MHz": [8.56, 7.52, 7.46], "axis_of_b_in_HSE06": "-0.42 0.42 0.81"}, {"nucleus": "³¹P", "count": 12, "place_Å": "6.82 -1.36 -6.82", "from_the_nearest_atom_with_the_most_spin_Å": 9.74, "neighbours": "4 Ga at 2.36 Å", "spin_on_each_atom": {"HSE06": 0.004, "DD-PBE0": 0.005, "r²SCAN": 0.005, "PBEsol": 0.006, "PBEsol on the mesh": 0.006}, "spin_in_its_sphere_in_HSE06": {"p": 0.002}, "isotropic_a_MHz": {"HSE06": 4.41, "DD-PBE0": 5.35, "r²SCAN": 5.8, "PBEsol": 6.75, "PBEsol on the mesh": 6.59}, "axial_b_MHz": {"HSE06": 0.29, "DD-PBE0": 0.35, "r²SCAN": 0.36, "PBEsol": 0.41, "PBEsol on the mesh": 0.42}, "principal_values_in_HSE06_MHz": [5.0, 4.12, 4.11], "axis_of_b_in_HSE06": "-0.65 0.39 0.65"}, {"nucleus": "⁶⁹Ga", "count": 6, "place_Å": "0.00 0.00 5.43", "from_the_nearest_atom_with_the_most_spin_Å": 5.43, "neighbours": "4 P at 2.36 to 2.37 Å", "spin_on_each_atom": {"HSE06": 0.001, "DD-PBE0": 0.001, "r²SCAN": 0.001, "PBEsol": 0.002, "PBEsol on the mesh": 0.002}, "isotropic_a_MHz": {"HSE06": 2.65, "DD-PBE0": 3.09, "r²SCAN": 3.15, "PBEsol": 3.62, "PBEsol on the mesh": 3.6}, "axial_b_MHz": {"HSE06": 0.08, "DD-PBE0": 0.07, "r²SCAN": 0.07, "PBEsol": 0.05, "PBEsol on the mesh": 0.05}, "principal_values_in_HSE06_MHz": [2.81, 2.62, 2.5], "axis_of_b_in_HSE06": "0.00 0.00 1.00"}, {"nucleus": "⁶⁹Ga", "count": 12, "place_Å": "-5.45 2.73 -2.73", "from_the_nearest_atom_with_the_most_spin_Å": 6.67, "neighbours": "4 P at 2.36 Å", "spin_on_each_atom": {"HSE06": 0.001, "DD-PBE0": 0.001, "r²SCAN": 0.001, "PBEsol": 0.002, "PBEsol on the mesh": 0.002}, "isotropic_a_MHz": {"HSE06": -1.73, "DD-PBE0": -1.75, "r²SCAN": -2.01, "PBEsol": -1.76, "PBEsol on the mesh": -1.76}, "axial_b_MHz": {"HSE06": 0.06, "DD-PBE0": 0.05, "r²SCAN": 0.07, "PBEsol": 0.04, "PBEsol on the mesh": 0.04}, "principal_values_in_HSE06_MHz": [-1.8, -1.77, -1.61], "axis_of_b_in_HSE06": "0.68 -0.52 0.52"}], "agreement_between_methods": {"about": "Each is against HSE06. The overlap is 1 − Σ|s − s′|/Σ(|s| + |s′|) over all atoms, and is 1 where their spins are the same. The counts and the mean are over the shells above that have a principal value of 5 MHz or more in HSE06, and the mean is of the changes' sizes, in the principal value whose axis lies nearest to that of HSE06's largest.", "DD-PBE0": {"overlap_of_the_atoms'_spins": 0.94, "shells_with_the_same_sign_of_a": "5 of 5", "same_strongest_shell": true, "mean_change_in_the_largest_principal_value_percent": 16}, "r²SCAN": {"overlap_of_the_atoms'_spins": 0.95, "shells_with_the_same_sign_of_a": "5 of 5", "same_strongest_shell": true, "mean_change_in_the_largest_principal_value_percent": 17}, "PBEsol": {"overlap_of_the_atoms'_spins": 0.86, "shells_with_the_same_sign_of_a": "5 of 5", "same_strongest_shell": true, "mean_change_in_the_largest_principal_value_percent": 34}}, "host_crystal": {"space_group": "F-43m", "primitive_cell_Å": ["2.7260 -2.7260 0.0000", "-2.7260 0.0000 -2.7260", "2.7260 2.7260 0.0000"], "supercell_matrix": [[-3, -6, -3], [-3, 0, 3], [-3, 0, -3]], "nearest_image_Å": 16.4}, "run_times": ["a rough start in PBEsol or PBEsol+U, an HSE06 relaxation, and the couplings in HSE06 and then in the three other methods, and in PBEsol on a mesh, in VASP (216 atoms): 28,512 s on 32 vCPUs (AMD EPYC).", "a rough start in PBEsol or PBEsol+U and an HSE06 relaxation of the other state, in VASP (216 atoms): 7,763 s on 32 vCPUs (Intel Xeon)."]}